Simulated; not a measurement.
{"compound": "B3S3Br3", "formula": "B3Br3S3", "g_per_mol": 368.3, "smiles": "BrB1SB(Br)SB(Br)S1", "crystal": "The start is a measured structure (Hess et al., 1974, Zeitschrift fuer Naturforschung, Teil B. Anorganische Chemie, Organische Chemie (2,1947-32,1977) 29 596; COD 7209445). As it's used here, it's in P2_1/c and is made of molecules, with 4 B3Br3S3 in a primitive cell.", "method": "Plane-wave PAW DFT in VASP 6.6.1, at 520 eV, without spin–orbit coupling. rev-vdW-DF2 relaxed the crystal, with its cell and in its starting symmetry unless a mode at Γ proved clearly unstable, and the free molecule. r²SCAN-D4, r²SCAN+rVV10 and, in all but the dearest crystals, PBE0-D4 are single points on those structures. The compound is taken to stay this crystal and to evaporate whole: melting, other crystal forms, the loss of a ligand and decomposition weren't calculated, so a value doesn't show that it can be sublimed. Each molecule is in a cube that keeps it over 9 Å from its images, with a dipole correction. The crystal's k-mesh is 4×2×1 for its energies, in a primitive cell of 4.0×13.8×17.2 Å. PBE0's exact exchange is cut off at 7 Å in both phases. No larger or smaller molecule was tried in the vapour. Every method shares rev-vdW-DF2's harmonic vibrations. The crystal has no thermal expansion or disorder, which overstates the entropy of sublimation and the pressure. The gas is ideal, with one conformer and any mirror image. Above its melting point the real pressure is the liquid's, which is lower. The vibrations come from finite differences, of 0.007 Å in the gas and 0.007 Å in the crystal, in a cell of 108 atoms at one k-point, with Phonopy and no dipole–dipole correction. Imaginary modes count as real, and none as under 8 cm⁻¹.", "known_errors": ["In a check against measurements, rev-vdW-DF2 met our marks for enthalpies and temperatures, but missed our mark for changes between like compounds. They're mostly halides, carbonyls, cyclopentadienyls and β-diketonates, with no amide or alkoxide. Some vibrations, single points and gases' shapes were redone after its first scores.", "On 69 measured crystals the enthalpy's mean error was 13% in rev-vdW-DF2, 13% in r²SCAN-D4, 19% in r²SCAN+rVV10 and 11% in PBE0-D4, with biases of +8%, +3%, +17% and +3%. Part of that is the measurements', as two of one compound differ by 13% on average, in the 39 that have several. In rev-vdW-DF2 the change between 92 like pairs was off by 14 kJ/mol (81% of its mean size), with the right sign in 40 of the 53 changes of 10 kJ/mol or more.", "On 29, the kelvins at which a measured pressure is reached were off by 8%, 12%, 8% and 12%, in that order of methods, and the pressures by a mean 1.0, 1.6, 1.0 and 1.7 powers of ten. For the 16 metal-organics, hypothetical packings included, log10 of the calculated pressure over the measured one averaged +1.2, +1.9, +0.1 and +2.4, and 9 M(acac)3's entropies of sublimation were 12 to 20% too high, which r²SCAN+rVV10's high enthalpies offset.", "Hypothetical packings were off by 24% in 25 enthalpies and 15% in 6 temperatures, in rev-vdW-DF2. The worst temperature, ZrBr4's, was off by -44%.", "A second DFT program, our DFT code, repeated 44 early crystals' static energies on the same structures. It differed by a mean 1.5% in r²SCAN+rVV10, but was always lower in rev-vdW-DF2: by 4 to 7% for compounds with carbon, and by up to 18% for halides.", "In small crystals, 680 eV (six tested) or finer grids (five) moved the static energies by 0.6% at most. Another 3 Å on the least vacuum and the mesh's least repeat (eleven) moved them by up to 0.3%, or 2% in SbI3. A larger cell for the vibrations moved six crystals' entropies by up to 1.6%, and their lowest optical modes by up to 7%, but in 39 whose first cell had forces of over 0.04 eV/Å it moved the entropy by up to 6%, and in 17 of those a low mode by 10 to 58%. ", "For a random 30 early molecules of over 35 atoms, a longer search of the gas's shapes, from another seed, gained at most 0.6 kJ/mol (0.3% of the static energy). "], "spin": {"net_unpaired_electrons": "0", "about": "No other spin of the crystal's own molecule was calculated."}, "sublimation": [{"change": "B3S3Br3, crystal → B3S3Br3, gas", "static_energy_kJ_per_mol": {"rev-vdW-DF2": 96.5, "r²SCAN-D4": 80.2, "r²SCAN+rVV10": 89.1, "PBE0-D4": 102.4, "range": "22.2 kJ/mol, 24% of their mean size"}, "enthalpy_at_298_K_kJ_per_mol": {"rev-vdW-DF2": 91.9, "r²SCAN-D4": 75.6, "r²SCAN+rVV10": 84.5, "PBE0-D4": 97.8, "range": "22.2 kJ/mol, 25% of their mean size"}, "entropy_at_298_K_and_1_bar_J_per_mol_K": 189, "zero_point_change_kJ_per_mol": -1.4}], "vapour_pressure_over_the_crystal": {"°C": [25, 50, 100, 150], "log10_Pa": {"rev-vdW-DF2": [-1.2, 0.0, 2.0, 3.5], "r²SCAN-D4": [1.6, 2.7, 4.3, 5.5], "r²SCAN+rVV10": [0.1, 1.2, 3.0, 4.4], "PBE0-D4": [-2.3, -0.9, 1.2, 2.7], "range": [3.9, 3.6, 3.1, 2.8]}, "K_at_which_it_is_133_Pa_(1_Torr)": {"rev-vdW-DF2": 377, "r²SCAN-D4": 310, "r²SCAN+rVV10": 347, "PBE0-D4": 402, "range": "92 K, 26% of their mean size"}}, "parts_of_the_first_static_energy_kJ_per_mol": {"parting_the_rigid_molecules_in_rev-vdW-DF2": 96.7, "their_relaxing_in_the_gas_in_rev-vdW-DF2": -0.2, "the_D4_term_of_r²SCAN-D4": 55.6, "the_D4_term_of_PBE0-D4": 117.5}, "in_rev-vdW-DF2": {"mean_bonds_Å": {"measured": {"B–Br": 1.895, "B–S": 1.807}, "relaxed_crystal": {"B–Br": 1.931, "B–S": 1.805}, "gas": {"B–Br": 1.93, "B–S": 1.803}}, "crystal": {"density_g_per_cm3": 2.764, "short_contacts_between_molecules_Å": {"S···B": 3.6, "Br···B": 3.63, "Br···S": 3.7}, "lowest_optical_modes_at_Γ_cm-1": "15 19 20 23 26 26 27 31 32 33 34 37", "space_group": "P2_1/c", "hall_symbol": "-P 2ybc", "cell_Å_and_degrees": [13.766, 3.999, 17.846, 90.0, 115.707, 90.0], "fractional_sites": "Br 0.0562 0.0915 0.6159; Br 0.2134 0.0637 0.0029; Br 0.5125 0.5127 0.8482; S 0.1298 0.0968 0.8088; S 0.2845 0.7908 0.7272; S 0.3686 0.7910 0.9301; B 0.1657 0.9871 0.7259; B 0.2393 0.9780 0.9066; B 0.3787 0.7174 0.8341"}, "gas": {"B3S3Br3": {"search": "The learned potential OrbMol-v2 relaxed 8 shaken starts, with any groups turned, and no other isomer tried. DFT relaxed the shape that it has in the crystal's start, and the potential's lowest. They ended within 0.3 kJ/mol.", "dipole_D": 0.01, "symmetry_within_0.3_Å": {"symmetry_number": 6}, "lowest_modes_cm-1": "52 52 55 100 100 192 193 193 232 387 398 398", "structure_Å": "Br -1.323 0.884 3.251; Br 2.710 1.924 -1.435; Br -1.387 -2.808 -1.816; S 0.727 1.472 0.952; S -1.421 -1.008 0.752; S 0.694 -0.464 -1.704; B -0.618 0.413 1.518; B 1.265 0.898 -0.670; B -0.647 -1.311 -0.848"}}}, "run_times": ["r²SCAN single point on a molecule, to choose its spin, in VASP (9 atoms): 42 s on 16 vCPUs (AMD EPYC).", "rev-vdW-DF2 relaxation of a crystal and its cell in VASP (36 atoms): 347 s on 16 vCPUs (AMD EPYC).", "rev-vdW-DF2 force constants of a crystal by finite differences in VASP (108 atoms): 6,666 s on 16 vCPUs (AMD EPYC).", "phonons and free energies from the force constants, in Phonopy (36 atoms): 3 s on 4 vCPUs (AMD EPYC).", "single points on a crystal, up to r²SCAN+rVV10, in VASP (36 atoms): 186 s on 16 vCPUs (AMD EPYC).", "single points on a crystal, up to PBE0, in VASP (36 atoms): 1,492 s on 16 vCPUs (AMD EPYC).", "rev-vdW-DF2 single point on a molecule in its crystal's shape, in VASP (9 atoms): 139 s on 16 vCPUs (AMD EPYC).", "a search of a molecule's shapes, with the learned potential OrbMol-v2 (9 atoms): 12 s on 8 vCPUs (AMD EPYC).", "rev-vdW-DF2 relaxation of a molecule in VASP, 2 runs (9 atoms): 146 to 347 s each on 16 vCPUs (AMD EPYC).", "rev-vdW-DF2 force constants of a molecule by finite differences in VASP (9 atoms): 529 s on 16 vCPUs (AMD EPYC).", "single points on a molecule, up to r²SCAN+rVV10, in VASP (9 atoms): 230 s on 16 vCPUs (AMD EPYC).", "single points on a molecule, up to PBE0, in VASP (9 atoms): 104 s on 16 vCPUs (AMD EPYC)."]}